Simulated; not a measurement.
{"formula": "HoN", "space_group": "Fm-3m", "property": "relaxed structure and ground state", "method": {"name": "PBE+D3", "program": "our DFT code", "in_general": "The crystal is relaxed with density functional theory in our DFT code, a plane-wave PAW code, using PBE+D3, with spin. That is PBE, a GGA functional, with the D3(BJ) correction for dispersion forces. DFT starts from a learned potential's guess (PET-MAD or PET-OMat) where that lies near the starting structure, and from the starting structure too where the guess goes far. A few collinear magnetic orders are tried wherever a moment survives, and the relaxation keeps the starting symmetry unless such an order lowers it. All this is at 0 K, for perfectly ordered crystals, without zero-point energy, spin–orbit coupling or a Hubbard U.", "caveats": ["Holding 4f in the core can leave false steps in formation energy against La and Lu, which keep it in the valence. We haven't measured them in PBE+D3. A frozen 4f shell overstates the lanthanides' contraction. In our r²SCAN tests against measured cells, insulators' volumes were typically 2% too large with Pr or Nd and 1 to 2% too small with Dy to Tm, against 0.5% too large with Y, La or Lu.", "Our PAW files hold the 4f electrons of Ho in the core, as those of a trivalent ion, so its 4f moments and levels are left out unless a method treats that shell by name."]}, "notes": ["Ho is calculated as trivalent, with its 4f electrons held in the core, so their moment and levels are left out. Its PAW file is pslibrary's, regenerated by Quantum ESPRESSO 7.5's atomic code with an added f projector that was set by agreement with VASP.", "Holding 4f in the core can leave false steps in formation energy against La and Lu, which keep it in the valence. We haven't measured them in PBE+D3. A frozen 4f shell overstates the lanthanides' contraction. In our r²SCAN tests against measured cells, insulators' volumes were typically 2% too large with Pr or Nd and 1 to 2% too small with Dy to Tm, against 0.5% too large with Y, La or Lu."], "structure": {"cell": {"a": 4.839}, "sites": [["Ho", "4a", 0, 0, 0], ["N", "4b", 0.5, 0.5, 0.5]], "relaxed_in": "PBE+D3", "starting_structure": "a measured one from the Crystallography Open Database", "before_relaxation": {"space_group": "Fm-3m", "cell": {"a": 4.87}, "sites": [["Ho", "4a", 0, 0, 0], ["N", "4b", 0.5, 0.5, 0.5]]}}, "values": {"volume_Å3_per_atom": 14.17, "density_g_per_cm3": 10.49, "formation_energy_eV_per_atom": -1.867, "band_gap_eV": 0.0, "magnetic_order_without_4f_moments": "none"}, "measured": ["Measured at an unlisted temperature: a = 4.870 Å (Child et al., Physical Review 131, 922, 1963; COD 1537714). The relaxed volume is 1.9% smaller."], "notes_on_the_results": {"notes": ["Relaxed HoN: space group Fm-3m, 2 atoms in the primitive cell, 14.17 Å³ per atom, 10.49 g/cm³", "Neighbours: Ho has 6 N at 2.42 Å and 12 Ho at 3.42 Å [HoN₆ octahedron]. N has 6 Ho at 2.42 Å.", "Formation energy: −1.867 eV per atom, from hcp Ho (space group P6_3/mmc) and N₂ molecules.", "Magnetism: no moments. No lower state came from starting with parallel spins. Ho's 4f moment is left out, since its 4f electrons are held in the core.", "Band gap (PBE+D3): none, or under 0.05 eV, as the valence and conduction bands touch or nearly do. They are at most 0.03 eV apart, and the search goes no further. The density of states at the Fermi level, averaged over about 0.1 eV, is under 0.02 per eV per atom."]}, "run_times": {"this_calculation": ["Our DFT code, PBE+D3 single point, 4 runs (2 atoms): from 1 s (7×7×7 k-mesh, spin-polarised) to 1 s (12×12×12 k-mesh, spin-polarised, light settings) on 4 vCPUs (AMD EPYC), summing to 4 s.", "Our DFT code, PBE+D3 relaxation, 3 runs (2 atoms): from 1 s (9×9×9 k-mesh, 4 steps) to 2 s (19×19×19 k-mesh, 2 steps) on 4 vCPUs (AMD EPYC), summing to 5 s.", "Our DFT code, PBE+D3 single point with band energies, 3 runs (2 atoms, 12×12×12 k-mesh): from 1 s (bands at 233 k-points) to 2 s (bands at 757 k-points) on 4 vCPUs (AMD EPYC), summing to 4 s.", "s-dftd3, D3 dispersion energies at several volumes (2 atoms): 1 s on 4 vCPUs (AMD EPYC).", "Together these used 56 vCPU-seconds."]}}